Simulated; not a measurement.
{"series": "Ions by the loss of H from AlH(NMe2)ₙ, in the gas", "what_changes": "the number of NMe2 ligands, n", "about": "These values are gathered from the members' own records, and the series may have further members that aren't given here. A pair of members is compared in the methods that have both. The methods disagree on it if two put it in opposite orders, each by more than any stated margin, and it's otherwise too close to tell if one is within that margin. Signs are counted likewise. A percentage is null where the mean size is within the margin. Agreement between methods doesn't show that they're right.", "quantities": [{"quantity": "the threshold at 0 K of dissociative attachment, with the electron on what is lost, in eV", "methods_and_checks": ["A threshold is the least energy that an electron has to bring for the parts at rest, with no barrier or resonance calculated, and a negative one means that the step gives out energy. Single points in PySCF, in a triple-zeta basis with diffuse functions (quadruple zeta for CCSD(T)), on ωB97X-D3(BJ) structures, with a shared spin–orbit shift and, unless the value is vertical, zero-point energy. A member may never have been made. Each ion has the lowest form that any start reached. Other isomers weren't searched for, and may lie lower. Thresholds of attachment aren't checked against measurements."], "members": [{"member": "e⁻ + AlH → Al + H⁻", "ωB97M-V": 2.35, "PBE0-D3(BJ)": 2.3, "r²SCAN-D4": 2.22, "B2GP-PLYP-D3(BJ)": 2.45, "CCSD(T)": 2.34}, {"member": "e⁻ + AlH(NMe2) → Al(NMe2) + H⁻", "ωB97M-V": 0.86, "PBE0-D3(BJ)": 1.21, "r²SCAN-D4": 1.31, "B2GP-PLYP-D3(BJ)": 1.23, "CCSD(T)": 1.04}, {"member": "e⁻ + AlH(NMe2)2 → Al(NMe2)2 + H⁻", "ωB97M-V": 3.05, "PBE0-D3(BJ)": 2.92, "r²SCAN-D4": 2.83, "B2GP-PLYP-D3(BJ)": 3.13, "CCSD(T)": 2.99}], "agreement": {"margin": 0.05, "all methods": {"on_each_member's_sign": {"agree": 3, "disagree": 0}, "on_each_pair's_order": {"agree": 3, "disagree": 0}}, "PBE0-D3(BJ) against ωB97M-V": {"on_each_member's_sign": {"agree": 3, "disagree": 0}, "on_each_pair's_order": {"agree": 3, "disagree": 0}, "mean_difference": 0.0567, "mean_absolute_difference_as_percent_of_the_mean_size": 8.5, "mean_absolute_difference_in_changes_between_members_as_percent_of_their_mean_size": 21.9}, "r²SCAN-D4 against ωB97M-V": {"on_each_member's_sign": {"agree": 3, "disagree": 0}, "on_each_pair's_order": {"agree": 3, "disagree": 0}, "mean_difference": 0.0333, "mean_absolute_difference_as_percent_of_the_mean_size": 12.8, "mean_absolute_difference_in_changes_between_members_as_percent_of_their_mean_size": 30.6}, "B2GP-PLYP-D3(BJ) against ωB97M-V": {"on_each_member's_sign": {"agree": 3, "disagree": 0}, "on_each_pair's_order": {"agree": 3, "disagree": 0}, "mean_difference": 0.183, "mean_absolute_difference_as_percent_of_the_mean_size": 8.8, "mean_absolute_difference_in_changes_between_members_as_percent_of_their_mean_size": 13.2}, "CCSD(T) against ωB97M-V": {"on_each_member's_sign": {"agree": 3, "disagree": 0}, "on_each_pair's_order": {"agree": 3, "disagree": 0}, "mean_difference": 0.0367, "mean_absolute_difference_as_percent_of_the_mean_size": 4.0, "mean_absolute_difference_in_changes_between_members_as_percent_of_their_mean_size": 11.0}}}, {"quantity": "the threshold at 0 K of dissociative ionisation, in eV", "methods_and_checks": ["A threshold is the least energy that an electron has to bring for the parts at rest, with no barrier or resonance calculated, and a negative one means that the step gives out energy. Single points in PySCF, in a triple-zeta basis with diffuse functions (quadruple zeta for CCSD(T)), on ωB97X-D3(BJ) structures, with a shared spin–orbit shift and, unless the value is vertical, zero-point energy. A member may never have been made. Each ion has the lowest form that any start reached. Other isomers weren't searched for, and may lie lower. The check that follows covers only the members that are marked as within it. On 16 measured thresholds of dissociative ionisation (of halomethanes, three hydrides and three carbonyls), ωB97M-V is off by a mean of 0.25 eV (2.1%), which passes the limit of 3% that was set beforehand, as do its trends."], "members": [{"member": "e⁻ + AlH → Al⁺ + H + 2 e⁻", "ωB97M-V": 8.77, "PBE0-D3(BJ)": 8.97, "r²SCAN-D4": 9.06, "B2GP-PLYP-D3(BJ)": 8.84, "CCSD(T)": 9.02}, {"member": "e⁻ + AlH(NMe2) → Al(NMe2)⁺ + H + 2 e⁻", "ωB97M-V": 9.32, "PBE0-D3(BJ)": 9.5, "r²SCAN-D4": 9.7, "B2GP-PLYP-D3(BJ)": 9.53, "CCSD(T)": 9.67}, {"member": "e⁻ + AlH(NMe2)2 → Al(NMe2)2⁺ + H + 2 e⁻", "ωB97M-V": 9.95, "PBE0-D3(BJ)": 9.87, "r²SCAN-D4": 9.94, "B2GP-PLYP-D3(BJ)": 9.84, "CCSD(T)": 9.98}], "agreement": {"margin": 0.05, "all methods": {"on_each_member's_sign": {"agree": 3, "disagree": 0}, "on_each_pair's_order": {"agree": 3, "disagree": 0}}, "PBE0-D3(BJ) against ωB97M-V": {"on_each_member's_sign": {"agree": 3, "disagree": 0}, "on_each_pair's_order": {"agree": 3, "disagree": 0}, "mean_difference": 0.1, "mean_absolute_difference_as_percent_of_the_mean_size": 1.6, "mean_absolute_difference_in_changes_between_members_as_percent_of_their_mean_size": 23.7}, "r²SCAN-D4 against ωB97M-V": {"on_each_member's_sign": {"agree": 3, "disagree": 0}, "on_each_pair's_order": {"agree": 3, "disagree": 0}, "mean_difference": 0.22, "mean_absolute_difference_as_percent_of_the_mean_size": 2.4, "mean_absolute_difference_in_changes_between_members_as_percent_of_their_mean_size": 33.1}, "B2GP-PLYP-D3(BJ) against ωB97M-V": {"on_each_member's_sign": {"agree": 3, "disagree": 0}, "on_each_pair's_order": {"agree": 3, "disagree": 0}, "mean_difference": 0.0567, "mean_absolute_difference_as_percent_of_the_mean_size": 1.4, "mean_absolute_difference_in_changes_between_members_as_percent_of_their_mean_size": 27.1}, "CCSD(T) against ωB97M-V": {"on_each_member's_sign": {"agree": 3, "disagree": 0}, "on_each_pair's_order": {"agree": 3, "disagree": 0}, "mean_difference": 0.21, "mean_absolute_difference_as_percent_of_the_mean_size": 2.2, "mean_absolute_difference_in_changes_between_members_as_percent_of_their_mean_size": 27.1}}}, {"quantity": "the threshold at 0 K of dissociative attachment, with the electron on what remains, in eV", "methods_and_checks": ["A threshold is the least energy that an electron has to bring for the parts at rest, with no barrier or resonance calculated, and a negative one means that the step gives out energy. Single points in PySCF, in a triple-zeta basis with diffuse functions (quadruple zeta for CCSD(T)), on ωB97X-D3(BJ) structures, with a shared spin–orbit shift and, unless the value is vertical, zero-point energy. A member may never have been made. Each ion has the lowest form that any start reached. Other isomers weren't searched for, and may lie lower. Thresholds of attachment aren't checked against measurements."], "members": [{"member": "e⁻ + AlH → Al⁻ + H", "ωB97M-V": 2.8, "PBE0-D3(BJ)": 2.38, "r²SCAN-D4": 2.32, "B2GP-PLYP-D3(BJ)": 2.66, "CCSD(T)": 2.62}, {"member": "e⁻ + AlH(NMe2)2 → Al(NMe2)2⁻ + H", "ωB97M-V": 2.53, "PBE0-D3(BJ)": 2.41, "r²SCAN-D4": 2.47, "B2GP-PLYP-D3(BJ)": 2.56, "CCSD(T)": 2.49}], "agreement": {"margin": 0.05, "all methods": {"on_each_member's_sign": {"agree": 2, "disagree": 0}, "on_each_pair's_order": {"agree": 0, "disagree": 1}}, "PBE0-D3(BJ) against ωB97M-V": {"on_each_member's_sign": {"agree": 2, "disagree": 0}, "on_each_pair's_order": {"agree": 0, "disagree": 0, "too_close_to_tell": 1}, "mean_difference": -0.27, "mean_absolute_difference_as_percent_of_the_mean_size": 10.1, "mean_absolute_difference_in_changes_between_members_as_percent_of_their_mean_size": 111.1}, "r²SCAN-D4 against ωB97M-V": {"on_each_member's_sign": {"agree": 2, "disagree": 0}, "on_each_pair's_order": {"agree": 0, "disagree": 1}, "mean_difference": -0.27, "mean_absolute_difference_as_percent_of_the_mean_size": 10.1, "mean_absolute_difference_in_changes_between_members_as_percent_of_their_mean_size": 155.6}, "B2GP-PLYP-D3(BJ) against ωB97M-V": {"on_each_member's_sign": {"agree": 2, "disagree": 0}, "on_each_pair's_order": {"agree": 1, "disagree": 0}, "mean_difference": -0.055, "mean_absolute_difference_as_percent_of_the_mean_size": 3.2, "mean_absolute_difference_in_changes_between_members_as_percent_of_their_mean_size": 63.0}, "CCSD(T) against ωB97M-V": {"on_each_member's_sign": {"agree": 2, "disagree": 0}, "on_each_pair's_order": {"agree": 1, "disagree": 0}, "mean_difference": -0.11, "mean_absolute_difference_as_percent_of_the_mean_size": 4.1, "mean_absolute_difference_in_changes_between_members_as_percent_of_their_mean_size": 51.9}}}]}